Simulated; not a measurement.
{"molecule": "YI", "what": "The cross section and rate for the ionisation of yttrium monoiodide by electrons, with its polarisability, in the gas", "formula": "IY", "about": "Each species is calculated as one molecule in vacuum, in its lowest form found. Molecules are chosen to fill series, and some have never been made.", "series": ["The ions of MI, in the gas", "The ions of YX, in the gas", "The ions of YIₙ, in the gas"], "method": {"structure": "The lowest form found of the neutral, a singlet, from starts that the learned potential OrbMol-v2 proposed. It was relaxed in ωB97X-D3(BJ), in PySCF.", "cross_section": "The binary-encounter-Bethe (BEB) model of Kim and Rudd (Phys. Rev. A 50, 3954), a formula with no fitted constant, on the binding and kinetic energies of Hartree–Fock orbitals from PySCF 2.15.1. Those are in def2-TZVP. The level with the largest share (99%) of the orbital that ωB97X-D3(BJ)'s ion lacks is moved to ωB97M-V's vertical ionisation energy, as is any that lies above that, and the others keep Hartree–Fock's energies, which are often too deep. The rates depend strongly on those levels, so they're rougher than the peak. It's the total over all the ions that a collision gives, but leaves out excitation followed by autoionisation. Orbitals of like energies are listed together. Atoms beyond Ne have that basis uncontracted, and SBKJC core potentials, after Huo and Kim (Chem. Phys. Lett. 319, 576). Ionisation from those cores is left out.", "on_G₀W₀'s_levels": "The same sum, on ωB97X-D3(BJ)'s orbitals in that basis, with their binding energies from PySCF's G₀W₀ (density-fitted, by analytic continuation), and with no level moved. Each estimates a band of the photoelectron spectrum, without spin–orbit coupling, though beyond about 20 eV a real band often breaks up into satellites. Levels that DFT puts deeper than 40 eV only keep DFT's energies, and are marked so. A level's make-up is Löwdin's, in the free atoms' orbitals.", "dipole_and_polarisability": "ωB97M-V without its VV10 term, in PySCF, with all electrons in x2c-TZVPPall and diffuse functions. The polarisability is the electronic part alone, from the dipole in small static fields."}, "checks_against_measurements": ["On 1 measured peak cross section of a transition metal's compound, BEB on Hartree–Fock's levels is off by 0.30 Å² (2.0%), but that is too few to judge. BEB on G₀W₀'s levels is off by 9.7%.", "The rates, and the cross sections away from the peak, aren't checked.", "On 23 measured first photoelectron bands of transition metals' compounds (mostly closed shells), G₀W₀ is off by a mean of 0.25 eV (2.6%) and at most 0.7 eV, which passes the limit of 5% that was set beforehand. Their deeper levels aren't checked.", "On 16 measured polarisabilities (of hydrides, halides, three metallocenes and OsO4), ωB97M-V is off by a mean of 0.31 Å³ (3.6%), which passes the limit of 6% that was set beforehand, as do its trends. It had no case like this one, so this counts as unchecked."], "vertical_ionisation_energy_eV": {"ωB97M-V": 6.46, "PBE0-D3(BJ)": 6.2, "r²SCAN-D4": 5.95, "B2GP-PLYP-D3(BJ)": 6.34, "CCSD(T)": 6.49}, "Hartree–Fock_orbitals_[binding_eV,kinetic_eV,electrons]": [[6.1, 9.8, 2, "moved to the ionisation energy"], [10.2, 12.6, 4], [11.2, 15.6, 2], [23.7, 11.2, 2], [37.4, 36.6, 6], [62.9, 24.6, 2]], "BEB_cross_section_Å²": {"8 eV": 1.12, "10 eV": 2.39, "12 eV": 4.12, "15 eV": 6.56, "20 eV": 9.13, "30 eV": 11.3, "50 eV": 11.9, "70 eV": 11.2, "100 eV": 10.0, "200 eV": 7.14, "500 eV": 3.88, "1000 eV": 2.28}, "its_peak": {"eV": 45, "Å²": 11.9}, "BEB_rate_coefficient_for_Maxwellian_electrons_m³_per_s": {"kT = 2 eV": {"value": 2.8e-15, "with_the_methods'_highest_and_lowest_ionisation_energies": [2.8e-15, 4e-15]}, "kT = 3 eV": {"value": 1.2e-14, "with_the_methods'_highest_and_lowest_ionisation_energies": [1.2e-14, 1.5e-14]}, "kT = 5 eV": {"value": 4.4e-14, "with_the_methods'_highest_and_lowest_ionisation_energies": [4.4e-14, 5.2e-14]}, "kT = 10 eV": {"value": 1.4e-13, "with_the_methods'_highest_and_lowest_ionisation_energies": [1.4e-13, 1.6e-13]}}, "on_G₀W₀'s_levels": {"G₀W₀_levels_[binding_eV,kinetic_eV,electrons,make-up]": [[6.4, 11.7, 2, "78% Y 5s"], [9.9, 12.9, 4, "90% I 5p"], [10.6, 15.9, 2, "85% I 5p"], [20.4, 11.3, 2, "90% I 5s"], [34.0, 36.5, 6, "99% Y 4p"], [55.6, 24.7, 2, "99% Y 4s", "DFT's"]], "BEB_cross_section_Å²": {"8 eV": 1.15, "10 eV": 2.42, "12 eV": 4.42, "15 eV": 6.94, "20 eV": 9.56, "30 eV": 11.9, "50 eV": 12.6, "70 eV": 11.9, "100 eV": 10.7, "200 eV": 7.59, "500 eV": 4.12, "1000 eV": 2.42}, "its_peak": {"eV": 46, "Å²": 12.6}, "BEB_rate_coefficient_for_Maxwellian_electrons_m³_per_s": {"kT = 2 eV": 3e-15, "kT = 3 eV": 1.3e-14, "kT = 5 eV": 4.7e-14, "kT = 10 eV": 1.5e-13}, "agreement": "Its first level, at 6.36 eV, is 2% below ωB97M-V's vertical ionisation energy without its spin–orbit shift. Its peak is 6% above that on Hartree–Fock's levels, and its rate at kT = 3 eV is 5% above theirs."}, "in_ωB97M-V": {"dipole_moment_D": 2.87, "mean_polarisability_Å³": 22.4}, "atoms_in_ωB97X-D3(BJ)_Å": "Y 0.000 0.000 0.000; I -2.255 0.626 1.354", "run_times": ["ωB97X-D3(BJ) relaxations of a neutral species, with its vibrations, and its single points in four functionals and with spin–orbit coupling, and its ions at that structure, its Hartree–Fock orbitals and its dipole in small fields, in PySCF (2 atoms): 335 s on 4 vCPUs (AMD EPYC).", "ωB97X-D3(BJ) single points of a neutral and its cation, with the neutral's Hartree–Fock orbitals and G0W0 levels, in PySCF (2 atoms): 18 s on 4 vCPUs (AMD EPYC)."]}